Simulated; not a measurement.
{"formula": "Li4Ba2SrAs4", "space_group": "Immm", "property": "band gap under pressure", "method": {"name": "r²SCAN, from cells of slightly less and more volume with the shape and atoms relaxed, at 0 K", "program": "dft", "known_error": "In our tests of r²SCAN on nine mostly stiff crystals without moments, the gap's dE/d ln V was on average 1.0 eV from the measured one and its dE/dP 7 meV per GPa, though a soft crystal's error per GPa can be many times that."}, "caution": "Some of these results are doubtful; see the notes after them.", "values": {"gap_slope_with_pressure_meV_per_GPa": -14.3, "gap_slope_with_log_volume_eV": 0.59, "least_direct_gap_slope_with_log_volume_eV": 0.38, "hydrostatic_bulk_modulus_GPa": 41.1}, "structure": {"cell": {"a": 4.716, "b": 7.014, "c": 15.432}, "sites": [["Li", "8l", 0, 0.1945, 0.1739], ["Ba", "4i", 0, 0, 0.3672], ["Sr", "2b", 0, 0.5, 0.5], ["As", "4g", 0, 0.3209, 0], ["As", "4j", 0.5, 0, 0.2083]], "relaxed_in": "r²SCAN", "starting_structure": "a calculated one from the Open Quantum Materials Database"}, "ground_state": {"method": "r²SCAN", "program": "dft", "energy_above_hull_meV_per_atom": 2, "band_gap_eV": 0.29, "magnetic_order": "none"}, "notes_on_the_results": {"notes": ["With 1% less and more volume (steps of 0.01 in ln V), and the shape and atoms relaxed, the pressure changes by +0.42 and −0.40 GPa, which is a bulk modulus of 41.1 GPa. Each 1% of volume changes a by 0.23%, b by 0.44% and c by 0.33%.", "The r²SCAN gap changes by −5 meV when squeezed and by +7 meV when stretched, so dE/d ln V is 0.59 eV and dE/dP is −14.3 meV per GPa.", "The least direct gap changes by −4 meV when squeezed and by +4 meV when stretched, so its dE/d ln V is 0.38 eV and its dE/dP is −9.3 meV per GPa.", "A slope of under 1 eV in the volume is within the method's error, so even its sign is unsure.", "The remaining notes are on the crystal's structure and ground state.", "In r²SCAN, a gap as narrow as this crystal's is often half the real one, or less."]}, "run_times": {"this_property": ["r²SCAN relaxation in a fixed cell, 6 runs (11 atoms, 160 k-points): from 5 s (3 steps) to 13 s (5 steps) on 16 vCPUs, summing to 56 s.", "r²SCAN single point with band energies, 3 runs (11 atoms, 96 k-points, bands at 111 k-points): 10 to 12 s each on 16 vCPUs (Intel Xeon), summing to 34 s.", "Together these used 24 vCPU-minutes."]}}